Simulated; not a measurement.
{"formula": "Ca2ZrSi4O12", "space_group": "P2_1/m", "property": "electric field gradients and quadrupole couplings", "method": {"name": "r²SCAN", "program": "dft", "known_error": "In our tests on 74 crystals, 83 quadrupole couplings of various elements lay typically 10% from the measured ones, and within 25% four times in five, though small ones can be far off."}, "notes": ["The gradients are for atoms at rest. Vzz is the tensor's principal value of largest size. A coupling is the size of eQVzz/h, for the isotope's tabulated quadrupole moment Q (Stone, IAEA, INDC(NDS)-0833, 2021). A site's number counts its element's sites in the structure's order.", "The remaining notes are on the crystal's structure and ground state.", "The gap in r²SCAN is typically 20 to 30% too narrow, by our tests."], "values": {"sites": {"Ca1": {"Vzz_1e21_V_per_m2": -4.86, "asymmetry": 0.3, "isotope": "43Ca", "quadrupole_coupling_size_MHz": 4.79, "highest_NQR_line_MHz": 1.02}, "Ca2": {"Vzz_1e21_V_per_m2": 3.33, "asymmetry": 0.35, "isotope": "43Ca", "quadrupole_coupling_size_MHz": 3.28, "highest_NQR_line_MHz": 0.695}, "Zr": {"Vzz_1e21_V_per_m2": -5.03, "asymmetry": 0.3, "isotope": "91Zr", "quadrupole_coupling_size_MHz": 21.4, "highest_NQR_line_MHz": 6.31}, "Si1": {"Vzz_1e21_V_per_m2": -4.22, "asymmetry": 0.54}, "Si2": {"Vzz_1e21_V_per_m2": -2.95, "asymmetry": 0.47}, "O1": {"Vzz_1e21_V_per_m2": 7.86, "asymmetry": 0.42, "Vzz_axis": "along b", "isotope": "17O", "quadrupole_coupling_size_MHz": 4.86, "highest_NQR_line_MHz": 1.41}, "O2": {"Vzz_1e21_V_per_m2": 6.84, "asymmetry": 0.57, "Vzz_axis": "along b", "isotope": "17O", "quadrupole_coupling_size_MHz": 4.23, "highest_NQR_line_MHz": 1.2}, "O3": {"Vzz_1e21_V_per_m2": 4.79, "asymmetry": 0.4, "Vzz_axis": "towards a neighbouring Si", "isotope": "17O", "quadrupole_coupling_size_MHz": 2.96, "highest_NQR_line_MHz": 0.863}, "O4": {"Vzz_1e21_V_per_m2": 4.41, "asymmetry": 0.12, "Vzz_axis": "towards a neighbouring Si", "isotope": "17O", "quadrupole_coupling_size_MHz": 2.73, "highest_NQR_line_MHz": 0.816}, "O5": {"Vzz_1e21_V_per_m2": 4.89, "asymmetry": 0.45, "Vzz_axis": "towards a neighbouring Si", "isotope": "17O", "quadrupole_coupling_size_MHz": 3.03, "highest_NQR_line_MHz": 0.877}, "O6": {"Vzz_1e21_V_per_m2": 4.27, "asymmetry": 0.51, "Vzz_axis": "along a (towards a neighbouring Si)", "isotope": "17O", "quadrupole_coupling_size_MHz": 2.64, "highest_NQR_line_MHz": 0.758}, "O7": {"Vzz_1e21_V_per_m2": 8.64, "asymmetry": 0.16, "Vzz_axis": "along c (towards a neighbouring Si)", "isotope": "17O", "quadrupole_coupling_size_MHz": 5.35, "highest_NQR_line_MHz": 1.59}}}, "structure": {"cell": {"a": 5.329, "b": 13.697, "c": 7.416, "beta": 109.05}, "sites": [["Ca", "2a", 0, 0, 0], ["Ca", "2e", 0.1673, 0.25, 0.3132], ["Zr", "2c", 0, 0, 0.5], ["Si", "4f", 0.4315, 0.6401, 0.8846], ["Si", "4f", 0.4338, 0.6381, 0.3199], ["O", "2e", 0.6301, 0.25, 0.6309], ["O", "2e", 0.6943, 0.25, 0.1917], ["O", "4f", 0.209, 0.5667, 0.3437], ["O", "4f", 0.2147, 0.5636, 0.7586], ["O", "4f", 0.2655, 0.1193, 0.5448], ["O", "4f", 0.2744, 0.1327, 0.1201], ["O", "4f", 0.402, 0.6266, 0.0952]], "relaxed_in": "r²SCAN", "starting_structure": "a calculated one from the Materials Project"}, "ground_state": {"method": "r²SCAN", "program": "dft", "energy_above_hull_meV_per_atom": 12, "magnetic_order": "none"}, "notes_on_the_results": {"notes": ["By Löwdin's projections, O1's p orbital along the axis of Vzz holds 1.60 electrons, and the two across it 1.80 each on average; O2's p orbital along the axis of Vzz holds 1.61 electrons, and the two across it 1.79 each on average; O7's p orbital along the axis of Vzz holds 1.60 electrons, and the two across it 1.81 each on average. These counts move charge from anions to cations, so they compare only between sites with like neighbours, and to about 0.03 electron. In our tests such counts followed large changes of a gradient, but not always those of about 10%."]}, "run_times": {"this_property": ["r²SCAN single point with electric field gradients (38 atoms, 80 k-points): 14 s on 16 vCPUs (AMD EPYC).", "r²SCAN single point (38 atoms, 80 k-points): 24 s on 16 vCPUs (AMD EPYC).", "Together these used 10 vCPU-minutes."]}}